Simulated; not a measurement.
{"series": "CH2C(CH)OH* → CH2C(CH)O* + H*, on the clean faces of conductors", "what_changes": "the face", "about": "These values are gathered from the members' own records, and the series may have further members that aren't given here. A pair of members is compared in the methods that have both. The methods disagree on it if two put it in opposite orders, each by more than any stated margin, and it's otherwise too close to tell if one is within that margin. Signs are counted likewise. A percentage is null where the mean size is within the margin. Agreement between methods doesn't show that they're right.", "quantities": [{"quantity": "the reaction's energy, in eV", "methods_and_checks": ["Plane-wave PAW DFT. rev-vdW-DF2 made the structures and vibrations, from starts that learned potentials proposed, and r²SCAN+rVV10, optB88-vdW and RPBE are single points on those structures. optB88-vdW is close kin to rev-vdW-DF2, so their agreement shows little, and RPBE has no dispersion, so it binds large fragments too weakly. A star marks what is adsorbed. Each fragment is alone in its cell on a clean face, where a film that grows is crowded and rough. Energies are electronic, with no zero-point energy unless they say so. Against 9 binding energies of H, O and small molecules on Ru, Rh and Ir, derived from measurements, the mean absolute error was 0.33 eV (29% of the mean size) in rev-vdW-DF2, 0.49 (43%) in r²SCAN+rVV10, 0.33 (29%) in optB88-vdW and 0.29 (25%) in RPBE. In rev-vdW-DF2, all of them were too strong. RPBE's error is mostly that of NH₃ and two alkanes, which it binds too weakly or not at all. In rev-vdW-DF2, 7 differences between them of over 0.2 eV (0.61 on average) were 25% off, and 100% had the right sign. So rev-vdW-DF2 missed our pass mark (0.2 eV and 25%, with differences under 50% off and 85% right in sign). Trends between faces are barely tested. No measured case had a halogen, a precursor or a large ligand, or was on Mo or a compound."], "members": [{"member": "Cu(111)", "rev-vdW-DF2": 0.42, "r²SCAN+rVV10": 0.26, "optB88-vdW": 0.39, "RPBE": 0.64}, {"member": "Ni(111)", "rev-vdW-DF2": 0.1, "r²SCAN+rVV10": -0.03, "optB88-vdW": 0.05, "RPBE": 0.28}, {"member": "Pt(111)", "rev-vdW-DF2": 0.27, "r²SCAN+rVV10": 0.23, "optB88-vdW": 0.26, "RPBE": 0.13}, {"member": "Rh(111)", "rev-vdW-DF2": 0.13, "r²SCAN+rVV10": 0.0, "optB88-vdW": 0.15, "RPBE": 0.27}, {"member": "Ru(0001)", "rev-vdW-DF2": -0.26, "r²SCAN+rVV10": -0.34, "optB88-vdW": -0.28, "RPBE": -0.15}, {"member": "Ru(10-11)", "rev-vdW-DF2": -0.46, "r²SCAN+rVV10": -0.5, "optB88-vdW": -0.55, "RPBE": -0.3}, {"member": "Ru(10-15)", "rev-vdW-DF2": -0.83, "r²SCAN+rVV10": -0.93, "optB88-vdW": -0.76, "RPBE": -0.84}], "agreement": {"margin": 0.05, "all methods but RPBE": {"on_each_member's_sign": {"agree": 5, "disagree": 0, "too_close_to_tell": 2}, "on_each_pair's_order": {"agree": 19, "disagree": 0, "too_close_to_tell": 2}}, "all methods": {"on_each_member's_sign": {"agree": 5, "disagree": 0, "too_close_to_tell": 2}, "on_each_pair's_order": {"agree": 17, "disagree": 2, "too_close_to_tell": 2}}, "r²SCAN+rVV10 against rev-vdW-DF2": {"on_each_member's_sign": {"agree": 5, "disagree": 0, "too_close_to_tell": 2}, "on_each_pair's_order": {"agree": 19, "disagree": 0, "too_close_to_tell": 2}, "mean_difference": -0.0971, "mean_absolute_difference_as_percent_of_the_mean_size": 27.5, "mean_absolute_difference_in_changes_between_members_as_percent_of_their_mean_size": 10.5}, "optB88-vdW against rev-vdW-DF2": {"on_each_member's_sign": {"agree": 6, "disagree": 0, "too_close_to_tell": 1}, "on_each_pair's_order": {"agree": 20, "disagree": 0, "too_close_to_tell": 1}, "mean_difference": -0.0157, "mean_absolute_difference_as_percent_of_the_mean_size": 11.7, "mean_absolute_difference_in_changes_between_members_as_percent_of_their_mean_size": 11.4}, "RPBE against rev-vdW-DF2": {"on_each_member's_sign": {"agree": 7, "disagree": 0}, "on_each_pair's_order": {"agree": 18, "disagree": 2, "too_close_to_tell": 1}, "mean_difference": 0.0943, "mean_absolute_difference_as_percent_of_the_mean_size": 38.9, "mean_absolute_difference_in_changes_between_members_as_percent_of_their_mean_size": 27.0}}}, {"quantity": "the barrier, as the rise from the reactants to the highest of them, the top and the products, in eV", "methods_and_checks": ["Plane-wave PAW DFT. rev-vdW-DF2 made the structures and vibrations, from starts that learned potentials proposed, and r²SCAN+rVV10, optB88-vdW and RPBE are single points on those structures. optB88-vdW is close kin to rev-vdW-DF2, so their agreement shows little, and RPBE has no dispersion, so it binds large fragments too weakly. A star marks what is adsorbed. Each fragment is alone in its cell on a clean face, where a film that grows is crowded and rough. Energies are electronic, with no zero-point energy unless they say so. Against 15 barriers of small molecules on Ru, Rh, Ir and NiAl, derived from measurements (three are those of functionals that match molecular beams, one of them RPBE), the mean absolute error was 0.41 eV (46% of the mean size) in rev-vdW-DF2, 0.50 (55%) in r²SCAN+rVV10, 0.35 (39%) in optB88-vdW and 0.16 (18%) in RPBE. On average rev-vdW-DF2 put the 7 from the gas 0.56 eV (77%) too low, the 5 splittings on the surface 0.29 eV (31%) too low and the 3 recombinations 0.28 eV (22%) too high. In rev-vdW-DF2, 29 differences between them of over 0.2 eV (0.87 on average) were 58% off, and 86% had the right sign. So rev-vdW-DF2 missed our pass mark (0.2 eV and 25%, with differences under 50% off and 85% right in sign). RPBE met it. Trends between faces are barely tested. No measured case had a halogen, a precursor or a large ligand, or was on Mo or a silicide."], "members": [{"member": "Cu(111)", "rev-vdW-DF2": 1.29, "r²SCAN+rVV10": 1.31, "optB88-vdW": 1.32, "RPBE": 1.46}, {"member": "Ni(111)", "rev-vdW-DF2": 0.96, "r²SCAN+rVV10": 0.95, "optB88-vdW": 0.97, "RPBE": 1.07}, {"member": "Pt(111)", "rev-vdW-DF2": 0.86, "r²SCAN+rVV10": 0.88, "optB88-vdW": 0.84, "RPBE": 0.9}, {"member": "Rh(111)", "rev-vdW-DF2": 0.85, "r²SCAN+rVV10": 0.86, "optB88-vdW": 0.88, "RPBE": 1.0}, {"member": "Ru(0001)", "rev-vdW-DF2": 0.66, "r²SCAN+rVV10": 0.66, "optB88-vdW": 0.68, "RPBE": 0.77}, {"member": "Ru(10-11)", "rev-vdW-DF2": 0.8, "r²SCAN+rVV10": 0.93, "optB88-vdW": 0.72, "RPBE": 0.88}, {"member": "Ru(10-15)", "rev-vdW-DF2": 0.39, "r²SCAN+rVV10": 0.44, "optB88-vdW": 0.41, "RPBE": 0.45}], "agreement": {"margin": 0.05, "all methods but RPBE": {"on_each_member's_sign": {"agree": 7, "disagree": 0}, "on_each_pair's_order": {"agree": 16, "disagree": 1, "too_close_to_tell": 4}}, "all methods": {"on_each_member's_sign": {"agree": 7, "disagree": 0}, "on_each_pair's_order": {"agree": 16, "disagree": 1, "too_close_to_tell": 4}}, "r²SCAN+rVV10 against rev-vdW-DF2": {"on_each_member's_sign": {"agree": 7, "disagree": 0}, "on_each_pair's_order": {"agree": 17, "disagree": 0, "too_close_to_tell": 4}, "mean_difference": 0.0314, "mean_absolute_difference_as_percent_of_the_mean_size": 4.1, "mean_absolute_difference_in_changes_between_members_as_percent_of_their_mean_size": 15.8}, "optB88-vdW against rev-vdW-DF2": {"on_each_member's_sign": {"agree": 7, "disagree": 0}, "on_each_pair's_order": {"agree": 18, "disagree": 0, "too_close_to_tell": 3}, "mean_difference": 0.00143, "mean_absolute_difference_as_percent_of_the_mean_size": 3.6, "mean_absolute_difference_in_changes_between_members_as_percent_of_their_mean_size": 13.1}, "RPBE against rev-vdW-DF2": {"on_each_member's_sign": {"agree": 7, "disagree": 0}, "on_each_pair's_order": {"agree": 18, "disagree": 0, "too_close_to_tell": 3}, "mean_difference": 0.103, "mean_absolute_difference_as_percent_of_the_mean_size": 12.4, "mean_absolute_difference_in_changes_between_members_as_percent_of_their_mean_size": 17.9}}}]}